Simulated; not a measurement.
{"subject": "Diffusion of one Al adatom on bare RuO₂(110)", "series": ["Adatoms on bare RuO₂(110), in which the adatom changes", "Al adatoms on bare faces of compounds and semiconductors, in which the substrate changes"], "substrate": "The cell has Ru₃₆O₇₂ and one adatom, in 11.25 × 11.25 Å at 112°, and is 24.3 Å high. The slab was cut from the bulk crystal, with 3 trilayers. The lowest is held at the bulk's places. Its lattice constants are r²SCAN+rVV10's. This slab's lowest state is magnetic in r²SCAN+rVV10, and more weakly so in RPBE, which wasn't checked against a measurement. In rev-vdW-DF2 the slab's moments of over 0.3 μB are all parallel. The clean slab was relaxed in each semilocal method, also from one random shake, which found nothing lower by over 0.02 eV.", "method": {"rev-vdW-DF2": "Plane-wave PAW in the DFT code, with a cutoff of 510 eV (the middle of a smooth one), 3 × 3 k-points centred on Γ, Gaussian smearing of 0.15 eV extrapolated to zero, and a dipole correction. Spin is collinear, with a free moment. Each site and saddle is converged to 0.03 eV/Å on DFT's own forces, and each saddle's DFT curvature along its path is negative or nearly zero, unless a doubt says otherwise. Forces had an SCF tolerance of 1e-6 eV an atom, which is looser than the default. Each energy had the default, and the program's search for lower electronic states. In a magnetic slab that search keeps the order of the slab's moments.", "r²SCAN+rVV10": "Converged in the same way in the same cell, with a cutoff of 570 eV. Its points began at rev-vdW-DF2's, and it had no search of its own for other sites or paths.", "RPBE": "Converged in the same way in the same cell, with a cutoff of 510 eV. Its points began at rev-vdW-DF2's, and it had no search of its own for other sites or paths.", "search": "The learned potential PET-MAD-S v1.6.0 and then PET-OMat-S v1.0.0, corrected to this case's 54 rev-vdW-DF2 points, proposed the structures. From 11 unlike places it found 5 sites and traced 13 paths between sites. Exchange with the surface's atoms isn't covered. Every energy here is DFT's, but which sites a saddle joins, and the stability of each point in other directions, rest on that corrected potential.", "left_out": "The energies have no zero-point or thermal part, and no spin–orbit coupling. The cell is neutral, and the surface has no defects but those named."}, "known_errors": ["Against 87 measured barriers on flat faces, mostly of metals, r²SCAN+rVV10's median error is 26% (0.08 eV), more often too high than too low, which misses our mark of 20%. Between cases that share an adatom or a substrate and differ by over 0.1 eV, it has the right order in 169 of 186 pairs, with a mean error of 47% of the mean difference. The measurements have errors too, and those of different laboratories sometimes differ severalfold. Only 9 of them aren't on metals (Ge(001), Si(001), TiO2(110), graphene), and there the median error is 31% (0.09 eV), or 26% in PBEsol.", "Against 26 measured adsorption energies of metal atoms, nearly all on metals, r²SCAN+rVV10's median error is 26% (0.53 eV; always guessing the measured median gives 15%), and it binds too strongly in 21. That misses our mark of 10%.", "A harder search from other starts, begun on another potential, was made for 19 random cases of this sort (4 slower ones, on the less symmetric faces above all, had not ended, and may do worse). It changed 1 of 18 barriers by over 0.03 eV (+0.12 eV), and 3 more had a value in only one of the searches. Rearranged structures are only met by chance, and it met one over 0.1 eV below the usual search's lowest in 4 of those cases. In one its lowest site was 0.1 eV (3%) lower.", "Thicker or wider slabs of this sort weren't tried with an adatom."], "meanings": "An adsorption energy is from the clean slab and the free atom, and is negative where the atom binds. A barrier for hopping is the highest saddle on the lowest route that was found from the adatom's lowest site to a copy of it, less that site's energy. A structure counts as rearranged, and not as a site, if an atom of the slab has left its place, or if the adatom lies over 2 Å below where it would touch the slab from above (by covalent radii).", "energies_eV": {"barrier for hopping, in the easiest direction": {"rev-vdW-DF2": 0.514, "r²SCAN+rVV10": 0.891, "RPBE": 0.479}, "barrier for hopping, in any other direction": {"rev-vdW-DF2": 1.387, "r²SCAN+rVV10": 1.768, "RPBE": 1.523}, "adsorption energy": {"rev-vdW-DF2": -4.47, "r²SCAN+rVV10": -4.953, "RPBE": -3.92}}, "agreement_between_methods": ["The barrier for hopping spans 0.412 eV among these 3 methods, or 66% of their mean size.", "The adsorption energy spans 1.033 eV among these 3 methods, or 23% of their mean size.", "They agree on the sign of each energy that more than one of them gives."], "rates_per_second": {"about": "At 25, 100, 250 and 400 °C, for crossing one copy of that saddle from the site that its barrier counts from, by transition-state theory with no tunnelling or recrossing. Every method takes rev-vdW-DF2's prefactors, which treat the adatom alone, on a held slab, as a quantum harmonic oscillator. The prefactors haven't been checked against measurements, and an error of 0.1 eV in a barrier changes a rate 49-fold at 25 °C and 5.6-fold at 400 °C.", "hopping, in the easiest direction": {"prefactor": "1.0e14, 9.5e13, 9.1e13, 8.9e13 (from vibrations of 7.3, 10.3 and 11.1 THz at the site, and 0.9 and 11.4 THz across the saddle)", "rev-vdW-DF2": "2.1e5, 1.1e7, 1.0e9, 1.3e10", "r²SCAN+rVV10": "8.8e-2, 8.8e1, 2.4e5, 1.9e7", "RPBE": "8.1e5, 3.2e7, 2.2e9, 2.3e10", "fastest_over_slowest": "9.2e6, 3.7e5, 9.3e3, 1.2e3"}, "hopping, in any other direction": {"prefactor": "2.2e13, 2.0e13, 1.9e13, 1.8e13 (from vibrations of 7.3, 10.3 and 11.1 THz at the site, and 6.3 and 7.6 THz across the saddle)", "rev-vdW-DF2": "7.8e-11, 3.7e-6, 8.2e-1, 7.6e2", "r²SCAN+rVV10": "2.8e-17, 2.7e-11, 1.8e-4, 1.1e0", "RPBE": "3.9e-13, 5.4e-8, 4.0e-2, 7.3e1", "fastest_over_slowest": "2.8e6, 1.4e5, 4.7e3, 7.1e2"}}, "routes_in_rev-vdW-DF2": {"barrier for hopping, in the easiest direction": "The route runs along the [001] rows. On the corrected potential the route has 5 moves, of 1.2, 1.5, 0.5, 1.5 and 1.2 Å, and advances by (2.6, -1.7) Å.", "barrier for hopping, in any other direction": "The route runs across the [001] rows. On the corrected potential the route has 7 moves, of 1.2, 1.5, 2.0, 2.9, 2.2, 1.5 and 1.2 Å, and advances by (3.5, 5.2) Å."}, "sites_and_saddles_in_rev-vdW-DF2": {"lowest site": {"nearest_neighbours_A": "2 O at 1.83, 1 O at 1.93, 1 Ru at 2.40", "height_over_the_clean_slab's_outermost_atom_A": 0.82, "most_displaced_atom_of_the_slab": "O, by 0.28 Å", "adatom's_Bader_charge_e": 1.79, "adatom's_Hirshfeld_moment_muB_along_the_top_layer's": -0.54, "change_in_the_work_function_eV": -0.46, "atoms_around_the_adatom_A": "Al 0.00 0.00 0.00; O -0.62 1.61 -0.62; O 1.73 0.02 -0.62; O -0.50 -0.74 -1.71; Ru 0.64 0.94 -2.12; Ru -2.51 -0.91 -2.11; Ru 0.08 -2.67 -2.11; O 1.70 2.50 -2.10; Ru 3.11 -0.90 -1.91; Ru -1.99 2.56 -1.91; O -0.73 1.73 -3.27; O 1.88 -0.04 -3.28; O -3.10 0.96 -1.96; O 2.04 -2.53 -1.96; O -1.87 -2.76 -1.96"}, "saddle of the hop in the easiest direction": {"energy_over_the_lowest_site_eV": 0.514, "nearest_neighbours_A": "1 O at 1.78, 1 O at 2.57, 1 Ru at 2.87", "height_over_the_clean_slab's_outermost_atom_A": 1.67, "most_displaced_atom_of_the_slab": "O, by 0.25 Å", "adatom's_Bader_charge_e": 0.99, "adatom's_Hirshfeld_moment_muB_along_the_top_layer's": 0.01, "change_in_the_work_function_eV": -0.33, "adatom's_rough_share_of_the_motion_along_the_path": 0.93, "atoms_around_the_adatom_A": "Al 0.00 0.00 0.00; O 0.91 -0.58 -1.42; O -1.61 1.13 -1.65; Ru -0.34 0.27 -2.84; O -1.44 -1.33 -2.87; O 0.75 1.89 -2.87; Ru 2.20 -1.45 -2.78"}, "saddle of the hop in another direction": {"energy_over_the_lowest_site_eV": 1.387, "nearest_neighbours_A": "1 O at 2.13, 1 O at 2.14, 2 Ru at 2.52", "height_over_the_clean_slab's_outermost_atom_A": 0.61, "most_displaced_atom_of_the_slab": "Ru, by 0.10 Å", "adatom's_Bader_charge_e": 1.12, "adatom's_Hirshfeld_moment_muB_along_the_top_layer's": 0.01, "change_in_the_work_function_eV": -0.17, "adatom's_rough_share_of_the_motion_along_the_path": 0.91, "atoms_around_the_adatom_A": "Al 0.00 0.00 0.00; O -0.67 -0.98 -1.77; O 0.68 1.00 -1.77; Ru -1.36 0.93 -1.90; Ru 1.37 -0.91 -1.90; O -0.47 -3.44 -0.60; O -3.03 -1.71 -0.60; O 3.04 1.73 -0.60; O 0.48 3.46 -0.60; Ru -1.77 -2.61 -1.72; Ru 1.78 2.63 -1.72; O 1.94 -2.76 -1.76; O -3.28 0.78 -1.75; O 3.29 -0.76 -1.75; O -1.93 2.77 -1.75; O 1.27 -0.85 -3.82; O -1.26 0.87 -3.82"}}, "clean_surface": {"work_function_eV": {"rev-vdW-DF2": 5.67, "r²SCAN+rVV10": 5.67, "RPBE": 5.34}, "top_layer's_d_band_centre_from_the_Fermi_level_eV": {"rev-vdW-DF2": {"Ru": -1.2}}, "largest_Hirshfeld_moment_of_an_atom_muB": {"rev-vdW-DF2": 0.47, "r²SCAN+rVV10": 1.47, "RPBE": 0.63}}, "free_atom": {"moment_muB": {"rev-vdW-DF2": 1.0, "r²SCAN+rVV10": 1.0, "RPBE": 1.0}}, "run_times": ["r²SCAN+rVV10 relaxation of a clean slab (108 atoms): 1,003 s on 16 vCPUs (AMD EPYC).", "rev-vdW-DF2 relaxation of a clean slab, 2 runs (108 atoms): 111 to 1,212 s each on 16 vCPUs (AMD EPYC).", "search for sites and paths on the learned potential PET-MAD-S v1.6.0 (109 atoms): 2,727 s on 8 vCPUs (AMD EPYC).", "rev-vdW-DF2 single points that steer the search in the DFT code, 8 runs (109 atoms): 175 to 709 s each on 16 vCPUs (AMD EPYC, AMD EPYC 9755, Intel Xeon, Intel Xeon 6975P-C).", "search for sites and paths on the learned potential PET-MAD-S v1.6.0, corrected to the DFT points so far, 2 runs (109 atoms): 8,147 to 10,310 s each on 8 vCPUs (AMD EPYC).", "rev-vdW-DF2 points that settle a minimum, and its search for lower states, in the DFT code (109 atoms): 2,126 s on 16 vCPUs (Intel Xeon).", "rev-vdW-DF2 points that settle a saddle, and its search for lower states, in the DFT code, 2 runs (109 atoms): 1,949 to 2,868 s each on 16 vCPUs (Intel Xeon).", "search for sites and paths on the learned potential PET-OMat-S v1.0.0, corrected to the DFT points so far, 4 runs (109 atoms): 2,505 to 5,675 s each on 8 vCPUs (AMD EPYC, Intel Xeon).", "rev-vdW-DF2 single points that steer the search in the DFT code, 2 runs (109 atoms): 15 to 24 s each on one H100.", "rev-vdW-DF2 points that settle a saddle, and its search for lower states, in the DFT code, 4 runs (109 atoms): 64 to 115 s each on one H100.", "rev-vdW-DF2 single point of a clean slab, with the search for lower states, in the DFT code (108 atoms): 572 s on 16 vCPUs (AMD EPYC).", "rev-vdW-DF2 states of a free atom in the DFT code (1 atoms): 164 s on 8 vCPUs (AMD EPYC).", "rev-vdW-DF2 single points for the adatom's vibrations in the DFT code, 3 runs (109 atoms): 39 to 43 s each on one H100.", "r²SCAN+rVV10 single point of a clean slab, with the search for lower states, in the DFT code (108 atoms): 760 s on 16 vCPUs (AMD EPYC).", "r²SCAN+rVV10 states of a free atom in the DFT code (1 atoms): 332 s on 8 vCPUs (AMD EPYC).", "r²SCAN+rVV10 points that settle a minimum, and its search for lower states, in the DFT code (109 atoms): 78 s on one H100.", "r²SCAN+rVV10 points that settle a saddle, and its search for lower states, in the DFT code, 3 runs (109 atoms): 70 to 184 s each on one H100.", "RPBE relaxation of a clean slab, 2 runs (108 atoms): 69 to 677 s each on 16 vCPUs (AMD EPYC, Intel Xeon).", "RPBE single point of a clean slab, with the search for lower states, in the DFT code (108 atoms): 372 s on 16 vCPUs (AMD EPYC).", "RPBE states of a free atom in the DFT code (1 atoms): 42 s on 8 vCPUs (AMD EPYC).", "RPBE points that settle a minimum, and its search for lower states, in the DFT code (109 atoms): 50 s on one H100.", "RPBE points that settle a saddle, and its search for lower states, in the DFT code, 3 runs (109 atoms): 77 to 140 s each on one H100."]}